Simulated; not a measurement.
{"formula": "Ca2MgPt4Sn3", "space_group": "P-4m2", "property": "plasma frequency and Fermi velocity", "method": {"name": "r²SCAN", "program": "The DFT code and BoltzTraP2 26.3.1", "known_error": "In our tests on 28 metals, its plasma frequencies missed the measured ones by 13% in the median and were mostly too high, most of all in the magnets Fe and FeSn, at 1.7 and 2.6 times the measured."}, "notes": ["BoltzTraP2 interpolated the bands from 1536 irreducible k-points. The sums over the Fermi surface are at 300 K, without spin–orbit coupling. The plasma frequency is Drude's, unscreened. All electrons are taken to have one mean free path λ, which isn't calculated. Correlations that make electrons heavier are left out."], "values": {"plasma_frequency_eV": 4.55, "rms_fermi_velocity_1e5_m_per_s": 5.86, "resistivity_times_mean_free_path_1e-16_ohm_m2": 14.5, "lowest_plasma_frequency_eV": 3.44, "highest_plasma_frequency_eV": 5.01, "resistivity_times_mean_free_path_along_best_axis_1e-16_ohm_m2": 11.7, "resistivity_times_mean_free_path_along_worst_axis_1e-16_ohm_m2": 27.2}, "structure": {"cell": {"a": 4.42, "c": 11.164}, "sites": [["Ca", "2g", 0, 0.5, 0.2551], ["Mg", "1a", 0, 0, 0], ["Pt", "1c", 0.5, 0.5, 0.5], ["Pt", "1d", 0, 0, 0.5], ["Pt", "2g", 0, 0.5, 0.8641], ["Sn", "1b", 0.5, 0.5, 0], ["Sn", "2g", 0, 0.5, 0.6314]], "relaxed_in": "r²SCAN", "starting_structure": "a calculated one from the Alexandria database"}, "ground_state": {"method": "r²SCAN", "program": "dft", "energy_above_hull_meV_per_atom": 74, "magnetic_order": "none"}, "notes_on_the_results": {"notes": ["The plasma frequency is 5.01 eV in the ab plane and 3.44 along c, with a root mean square of 4.55. On their own k-mesh, these sums have 0.50 states per eV and atom at the Fermi level.", "The resistivity times λ is 11.7 × 10⁻¹⁶ Ω m² in the ab plane and 27.2 along c, with a harmonic mean of 14.5."]}, "run_times": {"this_property": ["r²SCAN single point with band energies (10 atoms, 196 k-points, bands at 50 k-points): 45 s on 4 vCPUs (Intel Xeon).", "r²SCAN single point with band energies, 9 runs (10 atoms, 196 k-points): from 13 s (bands at 105 k-points) to 56 s (bands at 594 k-points) on 16 vCPUs, summing to 4.6 min.", "BoltzTraP2, band interpolation and Boltzmann transport, 5 runs (10 atoms, 9 bands): from 5 s (50 irreducible k-points) to 22 s (1,536 irreducible k-points) on 4 vCPUs (AMD EPYC), summing to 47 s.", "Together these used 80 vCPU-minutes."]}}